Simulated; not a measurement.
{"formula": "Ba6Au3Ge", "space_group": "P2_1/m", "property": "Mössbauer parameters", "of": {"nucleus": "197Au"}, "method": {"name": "r²SCAN", "program": "dft", "known_error": "Those of linear gold(I) were 11 to 38% too small, and those of square-planar gold(III) up to 1.9 mm/s off, most of all where the measured one is near zero. These runs use the DFT code's usual PAW data, as the ground state did."}, "notes": ["The hyperfine field rests on the calculated magnetic order, leaves out its orbital and dipolar parts, which can be as large, and isn't given as a value. It has hardly been tested at this nucleus, and may be several times off.", "Spin–orbit coupling is left out, which can move the gradients at and beside Au. In our tests it moved some heavy elements' by next to nothing, and Bi's in Bi₂Se₃ by over half.", "The gradients are those of the magnetic state, whose order, uneven filling of the orbitals or slight distortion can give a site a gradient or an asymmetry that the structure's symmetry forbids.", "The line was fitted to shifts from −1.47 to +2.45 mm/s, so one outside that range may be further off."], "caution": "The crystal's structure or ground state is in some doubt; see the notes after the results.", "values": {"sites": {"Au1": {"isomer_shift_mm_per_s": null, "quadrupole_splitting_mm_per_s": 0.48, "Vzz_1e21_V_per_m2": 4.17, "asymmetry": 0.73, "Vzz_axis": "at 62° to its shortest bond (to Ba)", "contact_hyperfine_field_T": null}, "Au2": {"isomer_shift_mm_per_s": null, "quadrupole_splitting_mm_per_s": 0.55, "Vzz_1e21_V_per_m2": 5.03, "asymmetry": 0.44, "Vzz_axis": "at 41° to its shortest bond (to Ba)", "contact_hyperfine_field_T": null}, "Au3": {"isomer_shift_mm_per_s": null, "quadrupole_splitting_mm_per_s": 1.04, "Vzz_1e21_V_per_m2": 8.92, "asymmetry": 0.79, "Vzz_axis": "at 48° to its shortest bond (to Ba)", "contact_hyperfine_field_T": null}}}, "structure": {"cell": {"a": 13.177, "b": 4.822, "c": 13.713, "beta": 109.21}, "sites": [["Ba", "2e", 0.0259, 0.25, 0.3875], ["Ba", "2e", 0.1016, 0.25, 0.9361], ["Ba", "2e", 0.3927, 0.25, 0.5457], ["Ba", "2e", 0.5804, 0.25, 0.8934], ["Ba", "2e", 0.6878, 0.25, 0.2418], ["Ba", "2e", 0.7506, 0.25, 0.7211], ["Au", "2e", 0.0706, 0.25, 0.167], ["Au", "2e", 0.347, 0.25, 0.9262], ["Au", "2e", 0.8135, 0.25, 0.4959], ["Ge", "2e", 0.4516, 0.25, 0.3023]], "relaxed_in": "r²SCAN", "starting_structure": "a calculated one from the Alexandria database"}, "ground_state": {"method": "r²SCAN", "program": "dft", "energy_above_hull_meV_per_atom": 62, "magnetic_order": "ferromagnetic", "kind_of_order_is_decided_in_this_method": false}, "notes_on_the_results": {"notes": ["The parameters are for atoms at rest. Velocities are for the γ ray of 77.3 keV. The splitting has the sign of eQVzz, for the ground level's tabulated quadrupole moment Q of +547 mb (Stone, IAEA, INDC(NDS)-0833, 2021). A site's number counts its element's sites in the structure's order.", "At Au1 the isomer shift comes out as +8.61 mm/s.", "At Au1 the calculation gives a contact hyperfine field of +7.4 T, counted as positive along the crystal's net spin moment.", "At Au2 the isomer shift comes out as +8.75 mm/s.", "At Au2 the calculation gives a contact hyperfine field of −3.8 T, counted as positive along the crystal's net spin moment.", "At Au3 the isomer shift comes out as +7.94 mm/s.", "At Au3 the calculation gives a contact hyperfine field of −3.7 T, counted as positive along the crystal's net spin moment.", "By Löwdin's projections in the DFT code, Au1's d orbitals hold 9.72 electrons, and dxy + dx²−y² − (dxz + dyz)/2 − dz² is 0.00, with z along the axis of Vzz; Au2's d orbitals hold 9.71 electrons, and dxy + dx²−y² − (dxz + dyz)/2 − dz² is +0.01, with z along the axis of Vzz; Au3's d orbitals hold 9.72 electrons, and dxy + dx²−y² − (dxz + dyz)/2 − dz² is +0.01, with z along the axis of Vzz. These counts move charge from anions to cations, so they compare only between sites with like neighbours, and to about 0.03 electron. A positive imbalance makes Vzz more positive, but uneven p orbitals, which aren't counted, often outweigh it.", "The isomer shift is against a source in Pt, from the density at the nucleus by a straight line that is fitted to the measured shifts of 12 sites. It misses those by nearly a fifth of their range, so the shift isn't given as a value.", "The remaining notes are on the crystal's structure and ground state.", "The magnetic order is undecided, since no order with opposed spins was tried. DFT often gives a metal weak moments that the real one lacks, so this one's may not be real."]}, "run_times": {"this_property": ["r²SCAN single point with electric field gradients (20 atoms, 224 k-points, spin-polarised): 9.4 min on 16 vCPUs (Intel Xeon).", "r²SCAN single point with electric field gradients on a coarser k-mesh as a check (20 atoms, 120 k-points, spin-polarised): 4.8 min on 16 vCPUs (Intel Xeon).", "r²SCAN single point (20 atoms, 120 k-points, spin-polarised): 4.3 min on 16 vCPUs (Intel Xeon).", "Together these used 4.9 vCPU-hours."]}}